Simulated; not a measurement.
{"formula": "Ba2ThHfO6", "space_group": "I4/m", "property": "band gap", "method": {"name": "HSE06, without phonons or spin–orbit coupling, but for the values that name the coupling", "program": "dft", "known_error": "In our tests on crystals other than halides to which it gave 4 to 6 eV, HSE06 missed 14 measured band gaps by 0.4 eV on average, nearly always too narrow, and 28 edges of absorption by as much, either way."}, "notes": ["HSE06's band edges were sought on its k-mesh, at points where the ground state's bands lie at or near their edges, and where its own levels pointed to a narrower gap. So a place that symmetry doesn't fix is usually taken from those bands, and is only rough.", "The change that spin–orbit coupling makes to the gap is from HSE06 made self-consistent with it.", "Coordinates of k are in the reciprocal axes of the conventional cell."], "structure": {"cell": {"a": 6.11, "c": 8.79}, "sites": [["Ba", "4d", 0, 0.5, 0.25], ["Th", "2a", 0, 0, 0], ["Hf", "2b", 0, 0, 0.5], ["O", "4e", 0, 0, 0.2614], ["O", "8h", 0.2124, 0.3123, 0]], "relaxed_in": "r²SCAN", "starting_structure": "a calculated one from the Alexandria database"}, "values": {"band_gap_eV": 5.67, "gap_type": "indirect", "valence_top_at": "near k = (0.5, 0.5, 0.39)", "conduction_bottom_at": "Γ", "least_direct_gap_eV": 5.98, "least_direct_gap_at": "Γ", "band_gap_with_spin_orbit_eV": 5.41, "least_direct_gap_with_spin_orbit_eV": 5.72}, "ground_state": {"method": "r²SCAN", "program": "dft", "energy_above_hull_meV_per_atom": 39, "band_gap_eV": 4.72, "band_gap_with_spin_orbit_eV": 4.45, "magnetic_order": "none"}, "run_times": {"this_property": ["HSE06 single point with band energies, 2 runs (10 atoms, 3×3×3 k-mesh): 8 s (bands at 2 k-points) and 12 s (bands at 8 k-points) on 16 vCPUs (Intel Xeon).", "HSE06+SOC single point with band energies (10 atoms, 3×3×3 k-mesh, bands at 2 k-points): 1.9 min on 16 vCPUs (Intel Xeon).", "Together these used 35 vCPU-minutes."]}}